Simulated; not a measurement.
{"formula": "Rb3YF6", "space_group": "Fm-3m", "property": "elastic stiffness", "method": {"name": "r²SCAN, from the stresses under small strains with the atoms relaxed, at 0 K", "program": "dft", "known_error": "In our tests of r²SCAN on semiconductors and insulators without moments, the bulk modulus was typically 6% from the measured one (167 crystals), and the shear modulus 4%, mostly too high (57)."}, "notes": ["The remaining notes are on the crystal's structure and ground state.", "The gap of a halide in r²SCAN is typically 25 to 35% too narrow, by our tests."], "caution": "Some of these results are doubtful; see the notes after them.", "values": {"bulk_modulus_GPa": null, "shear_modulus_GPa": null, "young_modulus_GPa": null, "poisson_ratio": null, "elastically_stable": null, "elastic_constants_GPa": null, "density_g_per_cm3": 3.49}, "structure": {"cell": {"a": 9.566}, "sites": [["Rb", "4a", 0, 0, 0], ["Rb", "8c", 0.25, 0.25, 0.25], ["Y", "4b", 0.5, 0.5, 0.5], ["F", "24e", 0.2745, 0, 0]], "relaxed_in": "r²SCAN", "starting_structure": "a calculated one from the Materials Cloud three-dimensional crystals database, as copied in the data set Massive Atomic Diversity"}, "ground_state": {"method": "r²SCAN", "program": "dft", "energy_above_hull_meV_per_atom": 66, "magnetic_order": "none"}, "notes_on_the_results": {"notes": ["A strain of about 1% moves atoms by up to 0.38 Å, and that cell ends about 4 meV per atom below the relaxed crystal. So the crystal is unstable, or only a small barrier keeps it from a lower structure, and there are no reliable elastic constants. Atoms of the site Rb2, counting that element's sites in the structure's order, move furthest, one of them roughly along b, under the strain ε₂ = +1%, ε₅ = −1.5%.", "A linear fit to the stresses all the same gives, in GPa, C₁₁ = 71.1, C₁₂ = 6.0, C₄₄ = −36.7 (atoms relaxed under strains of about 1%). By those the crystal would be mechanically unstable, but such a fit can't show that it is. These numbers may be far off, and don't count as results.", "That fit includes the lower structure's stress, so its numbers aren't this crystal's.", "The remaining notes are on the crystal's structure and ground state.", "Another structure of this formula, one built by analogy with a form of K₃YF₆, in space group P2_1/c, lies 57 meV per atom below the crystal."]}, "run_times": {"this_property": ["r²SCAN relaxation in a fixed cell for the elastic constants, 2 runs (10 atoms, 5×5×5 k-mesh, 7 steps): 11 to 18 s each on 16 vCPUs (AMD EPYC)."]}}